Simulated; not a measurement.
{"formula": "ZnGeAs2", "space_group": "I-42d", "property": "sound speeds, the Debye temperature, and rough estimates of the thermal conductivity", "method": {"name": "Christoffel's equation for sound, starting from the crystal as relaxed in PBE+D3", "program": "dft", "run_in": "PBE+D3", "by_quantity": ["Debye temperature, longitudinal speed of sound, transverse speed of sound: PBE+D3, from the elastic constants"], "in_general": "The elastic constants, from strained cells in the ground state's own method, give the speeds and the Debye temperature. Cahill's model gives the conductivity of a glass, and Slack's formula a rough one for the crystal, with no scattering calculated and the anharmonicity guessed from Poisson's ratio. In our test on 51 measured crystals, with r²SCAN's elastic constants, Slack's was typically off by a factor of 2.6, either way. The ground state's own program gives the stresses. Our own scripts fit the elastic constants to them, and apply the published formulas."}, "structure": {"cell": {"a": 5.671, "c": 11.208}, "sites": [["Zn", "4a", 0, 0, 0], ["Ge", "4b", 0, 0, 0.5], ["As", "8d", 0.2493, 0.25, 0.125]], "relaxed_in": "PBE+D3", "starting_structure": "a measured one from the Crystallography Open Database"}, "values": {"longitudinal_sound_speed_of_a_polycrystal_in_km/s": 4.74, "shear_sound_speed_of_a_polycrystal_in_km/s": 2.72, "Debye_mean_of_the_sound_speeds_in_km/s": 2.99, "highest_sound_speed_in_any_direction_in_km/s": 5.05, "lowest_sound_speed_in_any_direction_in_km/s": 2.21, "acoustic_impedance_of_a_polycrystal_in_MRayl": 25.1, "Debye_temperature_from_the_elastic_constants_in_K": 316, "least_lattice_thermal_conductivity_at_300_K_by_Cahill's_model_in_W/(m_K)": 0.66, "lattice_thermal_conductivity_at_300_K_by_Slack's_formula_in_W/(m_K)": 7.3}, "notes_on_the_results": {"notes": ["Sound, from the elastic constants by the DFT code's PBE+D3: in a polycrystal 4.74 km/s lengthwise and 2.72 in shear, from a bulk modulus of 66.8 GPa, a shear modulus of 39.2 GPa and a density of 5.30 g/cm³. Its acoustic impedance is 25.1 MRayl.", "The three waves' speeds in km/s are 4.38, 3.12 and 3.10 along a; 4.37, 3.12 and 3.12 along c. Over all directions they range from 2.21 to 5.05.", "Debye temperature: 316 K, from a mean speed of 2.99 km/s, which is over the single crystal's directions and weights the slowest waves most.", "Cahill's model gives 0.66 W/(m K) at 300 K for the conductivity that its lattice would have as a glass, which is roughly the least that it could have.", "Slack's formula gives 7.3 W/(m K) at 300 K, for 8 atoms in the primitive cell and a Grüneisen parameter of 1.52, which is only guessed from Poisson's ratio, 0.25. No scattering of phonons was calculated."]}, "run_times": {"this_calculation": ["PBE+D3 relaxation in a fixed cell for the elastic constants, 4 runs (8 atoms, 12×12×12 k-mesh): from 1.7 min to 3.7 min (both of those: 5 steps) on 16 vCPUs (AMD EPYC), summing to 10 min."]}}